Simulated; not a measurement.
{"formula": "Ta2NbMo8", "space_group": "C2/m", "property": "orbital make-up of the electronic states", "method": {"name": "r²SCAN, with Löwdin's projections of the states", "program": "our DFT code", "known_error": "In our tests on 61 crystals, our DFT code and VASP agreed within 0.05 eV on a centre and 1 point on a share nine times in ten, but another choice of orbitals often changes a share by 10 to 60% of itself, and typically moves a centre by 0.1 eV, or by 0.3 for an early metal's d and 0.7 for a metal's p."}, "notes": ["Our DFT code projects the states on free atoms' orbitals, made orthogonal by Löwdin's method, and our own script averages over energy, so counts and shares are approximate.", "A shell's centre is the mean energy of the middle 80% of its filled states, over all its element's atoms, and its marks are the means around their 10% and 90% points. Its count includes its share of the bonds, so a formally empty shell has one too.", "Energies are from the Fermi level, and states are counted down to −17 eV. A shell may have gaps between its marks, so its centre is a mean and needn't be a level. Weight in a distant band can pull a mark far out, and the centre too.", "Densities of states are of both spins, and are converged to about 5%, except beside narrow peaks and in dips. Those at the Fermi level are averaged over about 0.1 eV, so beside a steep edge they take in its tail.", "The rest of the states lies in shells that aren't named, such as most elements' outer s, or in no orbital, as between the atoms. Most metals' empty p shells aren't projected on, so their neighbours' counts and shares take in part of that weight.", "These states are calculated without spin–orbit coupling, which would split Ta 5d."], "values": {"filled_shells": {"Ta 5d": {"electrons_per_atom": 3.9, "centre_eV": -2.36, "lower_mark_eV": -4.3, "upper_mark_eV": -0.7}, "Nb 4d": {"electrons_per_atom": 4.2, "centre_eV": -2.43, "lower_mark_eV": -4.3, "upper_mark_eV": -0.8}, "Mo 4d": {"electrons_per_atom": 5.2, "centre_eV": -2.56, "lower_mark_eV": -4.3, "upper_mark_eV": -0.9}}, "states_at_the_fermi_level_per_eV_per_atom": 0.49, "mean_states_per_eV_per_atom_in_ranges_from_the_fermi_level": {"−1.5 to 0 eV": 0.98, "−0.3 to 0 eV": 0.5, "0 to 0.3 eV": 0.48, "0 to 1.5 eV": 0.67}, "shares_at_the_fermi_level_percent": {"Mo 4d": 61, "Ta 5d": 14, "Nb 4d": 7, "the rest": 18}, "states_at_the_fermi_level_per_eV_per_atom_of_its_element": {"Ta 5d": 0.39, "Nb 4d": 0.36, "Mo 4d": 0.41}}, "structure": {"cell": {"a": 16.27, "b": 3.187, "c": 7.134, "beta": 105.51}, "sites": [["Ta", "4i", 0.2735, 0, 0.3584], ["Nb", "2a", 0, 0, 0], ["Mo", "4i", 0.0894, 0, 0.4531], ["Mo", "4i", 0.1804, 0, 0.9127], ["Mo", "4i", 0.3638, 0, 0.819], ["Mo", "4i", 0.4544, 0, 0.2768]], "relaxed_in": "r²SCAN", "starting_structure": "a calculated one from the Alexandria database"}, "ground_state": {"method": "r²SCAN", "program": "our DFT code", "energy_above_hull_meV_per_atom": 26, "magnetic_order": "none"}, "notes_on_the_results": {"notes": ["Within 1.5 eV of the Fermi level the density of states, per eV and atom and averaged over about 0.1 eV, is highest (1.64) at −1.30 eV. Within 1.5 eV of the Fermi level it is lowest (0.46) at +0.40 eV."]}, "run_times": {"this_property": ["Our DFT code, r²SCAN single point with density of states (11 atoms, 605 k-points, 4,410-point k-mesh for the density of states): 2.1 min on 16 vCPUs (Intel Xeon)."]}}